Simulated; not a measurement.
{"formula": "Sc2FePdC", "space_group": "P4/mmm", "property": "magnetocrystalline anisotropy and orbital moments", "method": {"name": "r²SCAN with spin–orbit coupling, in the projected form, by second variation, summed by tetrahedra", "program": "dft", "known_error": "On 20 ferromagnetic metals in our tests, given their measured structures and orders, it had the measured easy direction for 16 and the anisotropy constant within a factor of two for 10, but another order can reverse its sign. r²SCAN has no unique form for spins that can tilt. On 60 random magnets with small cells, in the DFT code but with smearing, older PAW data and coarser k-meshes, the spin–orbit part in its multicollinear form, which we trust less, differed from the projected form's by a median of 21%, and had the other sign for 6. In the projected form, second variation came within 10% of self-consistent runs for 56 of the 58 of those that had both."}, "notes": ["In the calculated order, spins are opposed in all of the Fe–Fe pairs at 3.65 Å and in none at 4.56 Å. The real crystal's pattern can be another.", "The anisotropy is for 0 K, and includes the dipolar energy. We haven't tested the orbital moments against measurements.", "The remaining notes are on the crystal's structure and ground state.", "r²SCAN puts the magnetic metals Cr, Fe and Co too low in energy beside many of their compounds, so one that has been made can seem unstable, most of all where that element is among its competing phases.", "r²SCAN can give a metal moments that are too large, or that the real one lacks, and can choose the wrong order."], "structure": {"cell": {"a": 4.561, "c": 3.651}, "sites": [["Sc", "2e", 0, 0.5, 0.5], ["Fe", "1a", 0, 0, 0], ["Pd", "1c", 0.5, 0.5, 0], ["C", "1b", 0, 0, 0.5]], "relaxed_in": "r²SCAN", "starting_structure": "a calculated one from the Alexandria database"}, "values": {"anisotropy_constant_MJ_per_m3": -0.53, "anisotropy_energy_meV_per_magnetic_atom": -0.25, "easy_plane_at_right_angles_to": "c", "direction_is_clear_of_the_k_point_error": true, "orbital_moments_μB": {"spins along c": {"Fe": 0.042, "Pd": 0.01}, "spins along a": {"Fe": 0.021, "Pd": 0.007}}}, "ground_state": {"method": "r²SCAN", "program": "dft", "energy_above_hull_meV_per_atom": 50, "magnetic_order": "antiferromagnetic"}, "notes_on_the_results": {"notes": ["Spin–orbit coupling is added to the collinear state by second variation. In r²SCAN the spin moments within atomic spheres are Fe ±1.91, Pd ±0.05 μB.", "The spins lie in the plane at right angles to c. Along c they cost 0.250 meV per magnetic atom more, so K = −0.53 MJ/m³, to within about 0.04 from the k-points and how they are summed.", "In meV per magnetic atom, the energy along a less that along c is made of −0.226 from spin–orbit coupling in second variation with smearing, −0.007 from removing the smearing and −0.016 from the dipolar fields between the atoms (without a sample's shape). Half the change in each element's spin–orbit energy is Sc +0.008, Fe +0.057, Pd −0.298, C −0.001. That splits what two elements cause together equally between them, and would add up to the first part if second order were exact.", "Orbital moments are means over a site's atoms, projected on orthogonalised (Löwdin) atomic orbitals, in second variation, and positive where parallel to the atom's spin.", "The dipolar part is summed over the spin density of the run without spin–orbit coupling. It leaves out each atom's field on itself, taking an atom to be all the points that lie nearest to it. With touching spheres as the atoms, it would be −0.025 meV per magnetic atom, in place of −0.016.", "In its projected form, r²SCAN sees the spin density only along the direction that is being tested, so a tilt of the spins away from that direction has no exchange field.", "The finest k-mesh has 2,048 points. The directions' energies are summed on it by tetrahedra, which have no smearing but converge more slowly with the k-mesh. The density, the spin and orbital moments and the elements' shares have a Gaussian smearing of 0.1 eV. The PAW data and the cutoff, of 561 eV, are the defaults of the DFT code."]}, "run_times": {"this_property": ["r²SCAN single point (10 atoms, 256 k-points, spin-polarised): 25 s on 4 vCPUs (Intel Xeon).", "NumPy and SciPy, dipolar sum over the spin density: 5 s on 4 vCPUs (Intel Xeon).", "r²SCAN single point with force-theorem magnetic anisotropy, continued from the converged state (10 atoms, 256 k-points, 2,048-point k-mesh for the non-self-consistent bands, spin-polarised): 2.6 min on 4 vCPUs (Intel Xeon).", "Together these used 12 vCPU-minutes."]}}